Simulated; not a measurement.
{"formula": "Y2AuSn", "space_group": "P2_1/m", "property": "electric field gradients and quadrupole couplings", "method": {"name": "r²SCAN", "program": "dft", "known_error": "These runs use's own PAW data, which differ from the ground state's."}, "notes": ["The gradients are for atoms at rest. Vzz is the tensor's principal value of largest size. A coupling is the size of eQVzz/h, for the isotope's tabulated quadrupole moment Q (Stone, IAEA, INDC(NDS)-0833, 2021). A site's number counts its element's sites in the structure's order.", "Spin–orbit coupling is left out, which can move the gradients at and beside Au and Sn. In our tests it moved some heavy elements' by next to nothing, and Bi's in Bi₂Se₃ by over half."], "caution": "Some of these results are doubtful; see the notes after them.", "structure": {"cell": {"a": 6.063, "b": 4.421, "c": 8.305, "beta": 110.71}, "sites": [["Y", "2e", 0.2108, 0.25, 0.4384], ["Y", "2e", 0.224, 0.25, 0.9185], ["Au", "2e", 0.677, 0.25, 0.2964], ["Sn", "2e", 0.6694, 0.25, 0.7911]], "relaxed_in": "r²SCAN", "starting_structure": "a calculated one from the Alexandria database"}, "values": {"sites": {"Y1": {"Vzz_1e21_V_per_m2": -2.09, "asymmetry": 0.8}, "Y2": {"Vzz_1e21_V_per_m2": 1.46, "asymmetry": 0.25}, "Au": {"Vzz_1e21_V_per_m2": 14.5, "asymmetry": 0.72, "Vzz_axis": "along c", "isotope": "197Au", "quadrupole_coupling_size_MHz": 192, "highest_NQR_line_MHz": 104}, "Sn": {"Vzz_1e21_V_per_m2": 2.67, "asymmetry": 0.79}}}, "ground_state": {"method": "r²SCAN", "program": "dft", "energy_above_hull_meV_per_atom": 25, "magnetic_order": "none"}, "notes_on_the_results": {"notes": ["By Löwdin's projections in the DFT code, Au's d orbitals hold 9.56 electrons, and dxy + dx²−y² − (dxz + dyz)/2 − dz² is −0.03, with z along the axis of Vzz. These counts move charge from anions to cations, so they compare only between sites with like neighbours, and to about 0.03 electron. A positive imbalance makes Vzz more positive, but uneven p orbitals, which aren't counted, often outweigh it.", "The gradient at Au is less sure than the known error says. Those of linear gold(I) were 11 to 38% too small, and those of square-planar gold(III) up to 1.9 mm/s off, most of all where the measured one is near zero.", "At Y1, Y2 and Sn, a coarser mesh of k-points may change the gradient by up to a quarter, or by 0.04 × 10²¹ V/m² where it is small.", "Where the asymmetry is near 1, Vzz's sign and axis say little.", "The remaining notes are on the crystal's structure and ground state.", "Another structure of this formula, one from OQMD in space group Amm2, lies 8 meV per atom below the crystal."]}, "run_times": {"this_property": ["r²SCAN single point with electric field gradients (8 atoms, 1,920 k-points): 43 s on 16 vCPUs (Intel Xeon).", "r²SCAN single point with electric field gradients on a coarser k-mesh as a check (8 atoms, 880 k-points): 72 s on 4 vCPUs (Intel Xeon).", "r²SCAN single point (8 atoms, 432 k-points): 16 s on 16 vCPUs (AMD EPYC).", "Together these used 21 vCPU-minutes."]}}